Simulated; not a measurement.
{"formula": "Al2SiO4(OH)2", "space_group": "Pnma", "property": "relaxed structure and ground state", "method": {"name": "MS2", "program": "VASP 6.6.1", "in_general": "The crystal is relaxed with density functional theory in VASP, a plane-wave PAW code, using MS2, a meta-GGA functional, with spin. DFT starts from a learned potential's guess (PET-MAD or PET-OMat) where that lies near the starting structure, and from the starting structure too where the guess goes far. A few collinear magnetic orders are tried wherever a moment survives, and the relaxation keeps the starting symmetry unless such an order lowers it. All this is at 0 K, for perfectly ordered crystals, without zero-point energy, spin–orbit coupling, a Hubbard U or long-range dispersion forces. VASP gives the energies, forces and stresses, and our own optimiser moves the atoms and the cell, with the stress corrected for the finite cutoff. In our tests, runs on one structure settled in states up to 0.17 eV per atom apart, and volumes were up to 8% too small.", "caveats": ["The real crystal has each H in one of two places at random. This is an ordered model of it."]}, "values": {"volume_Å3_per_atom": 8.09, "density_g_per_cm3": 3.36, "formation_energy_eV_per_atom": -2.464, "band_gap_eV": 5.99, "least_direct_gap_eV": 5.99, "magnetic_order": "none"}, "structure": {"cell": {"a": 8.946, "b": 8.528, "c": 4.667}, "sites": [["Al", "8d", 0.13, 0.0808, 0.0958], ["H", "8d", 0.2211, 0.1351, 0.5535], ["Si", "4c", 0.4391, 0.25, 0.8978], ["O", "4c", 0.0301, 0.25, 0.2958], ["O", "4c", 0.254, 0.25, 0.932], ["O", "8d", 0.0076, 0.5949, 0.2122], ["O", "8d", 0.2482, 0.5624, 0.9074]], "relaxed_in": "MS2", "starting_structure": "a calculated one from the Open Quantum Materials Database", "before_relaxation": {"space_group": "Pnma", "cell": {"a": 8.948, "b": 8.479, "c": 4.662}, "sites": [["Al", "8d", 0.1298, 0.0802, 0.0974], ["H", "8d", 0.2211, 0.1383, 0.5615], ["Si", "4c", 0.4392, 0.25, 0.9004], ["O", "4c", 0.0276, 0.25, 0.2897], ["O", "4c", 0.2531, 0.25, 0.9283], ["O", "8d", 0.0061, 0.5933, 0.2162], ["O", "8d", 0.2482, 0.5652, 0.9115]]}}, "notes_on_the_results": {"notes": ["Relaxed Al₂SiO₄(OH)₂: space group Pnma, 44 atoms in the primitive cell, 8.09 Å³ per atom, 3.36 g/cm³", "Neighbours: Al has 6 O at 1.82 to 1.97 Å [AlO₆ octahedron, angles 84 to 100°]. H has 1 O at 0.96 Å, and faces 1 O at 2.04 Å (O–H···O 152°). Si has 4 O (3 at 1.65 and 1 at 1.66 Å) [SiO₄ tetrahedron, angles 106 to 114°]. O1, O2 and O3 have 1 Si at 1.65 to 1.66 Å and 2 Al at 1.90 to 1.97 Å. O4 has 1 H at 0.96 Å and 2 Al at 1.82 and 1.84 Å (Al–O–Al 141°). The shortest Al–Al distance is 2.85 Å and Al–Si 3.21 Å.", "Formation energy: −2.464 eV per atom, from fcc Al (space group Fm-3m), H₂ molecules, Si (space group Fd-3m) and O₂ molecules.", "Magnetism: no moments survive from a start with parallel spins.", "Band gap (MS2): 5.99 eV, direct, at Γ."]}, "run_times": {"this_calculation": ["The learned potential PET-MAD, first guess at the structure, which DFT may not use (44 atoms): 22 s on 4 vCPUs (AMD EPYC).", "VASP, MS2 single point (44 atoms, 16 k-points, spin-polarised, light settings): 12 min on 4 vCPUs (AMD EPYC).", "VASP, MS2 single point (44 atoms, 60 k-points): 5.8 min on 16 vCPUs (AMD EPYC).", "The learned potential PET-OMat, finite-difference Hessian to precondition DFT's relaxation (44 atoms): 14 s on 4 vCPUs (Intel Xeon).", "VASP, MS2 relaxation (44 atoms, 16 k-points, 5 steps): 8.2 min on 16 vCPUs (AMD EPYC).", "VASP, MS2 single point with band energies (44 atoms, 24 k-points, bands at 62 k-points): 18 min on 16 vCPUs (AMD EPYC).", "Together these used 9.4 vCPU-hours."]}}